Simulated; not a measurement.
{"formula": "Cu12Sb3AsS16", "space_group": "Amm2", "property": "electronic permittivity and Born charges", "method": {"name": "HSE06 perturbation theory, with the ions held, on the structure from r²SCAN", "program": "dft", "known_error": "In our tests of HSE06 on 19 crystals without moments, the electronic permittivity was typically 2% from the measured one, and at worst 35% too low."}, "notes": ["HSE06, or a U, can also open a gap in a crystal that is really a metal, and an insulator's response then doesn't apply to it.", "The structure's stability wasn't tested in HSE06.", "The remaining notes are on the crystal's structure and ground state.", "The ground state's two gaps alone don't show whether spin–orbit coupling has inverted the bands.", "r²SCAN puts Cu's and Ag's filled d levels too high, so such a compound's gap is typically 0.6 to 1.1 eV too narrow, and can close."], "caution": "Some of these results are doubtful; see the notes after them.", "structure": {"cell": {"a": 15.115, "b": 7.553, "c": 10.681}, "sites": [["Cu", "2a", 0, 0, 0.0002], ["Cu", "2b", 0.5, 0, 0], ["Cu", "4c", 0.2559, 0, 0.4985], ["Cu", "8f", 0.1261, 0.2489, 0.2496], ["Cu", "8f", 0.379, 0.2481, 0.2489], ["Sb", "2a", 0, 0, 0.4998], ["Sb", "4c", 0.2506, 0, 0.9996], ["As", "2b", 0.5, 0, 0.4979], ["S", "4c", 0.1194, 0, 0.8684], ["S", "4c", 0.1332, 0, 0.37], ["S", "4c", 0.3783, 0, 0.3711], ["S", "4c", 0.3809, 0, 0.8673], ["S", "4d", 0, 0.2384, 0.1327], ["S", "4e", 0.5, 0.2515, 0.1215], ["S", "8f", 0.2521, 0.2392, 0.6321]], "relaxed_in": "r²SCAN", "starting_structure": "a calculated one from the Materials Project"}, "values": {"electronic_permittivity": null, "refractive_index": null, "principal_refractive_indices": null, "birefringence": null, "reflectance_below_the_gap": null, "electronic_polarisability_Å3_per_formula_unit": null, "electronic_permittivity_tensor": null, "born_charges_e": null}, "ground_state": {"method": "r²SCAN", "program": "dft", "energy_above_hull_meV_per_atom": 19, "magnetic_order": "none"}, "notes_on_the_results": {"notes": ["The numbers that follow are only as calculated, and are too unsure to count as results. The response to a field didn't converge with the k-points of our usual mesh, and no finer one was run.", "Electronic permittivity ε∞, with the ions held: 9.73 along a, 9.69 along b and 10.07 along c, with a mean of 9.83. Well below the gap and above the vibrations, the mean gives a refractive index of 3.135, and the birefringence is 0.061.", "Born charges in e, as means over directions, with their range over an element's sites: Cu +0.82 to +0.86, Sb +2.84 to +2.98, As +2.41, S −1.41 to −1.19.", "The crystal has no gap in r²SCAN, and a separate run found one of 0.48 eV in HSE06. Band gap in HSE06, with spin–orbit coupling: 0.47 eV, against 0.48 eV without it.", "Where the gap without exact exchange is narrow or closed, as it is here, HSE06's electronic permittivity can be far off."]}, "run_times": {"this_property": ["HSE06 single point (32 atoms, 16 k-points): 2.6 min on 16 vCPUs (Intel Xeon).", "HSE06 DFPT permittivity and Born charges with their ground state (32 atoms, 16 k-points): 59 min on 32 vCPUs (Intel Xeon).", "Together these used 32 vCPU-hours."]}}